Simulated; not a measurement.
{"formula": "PuIr2", "space_group": "Fd-3m", "property": "pair of antisites", "of": {"defect": "Ir and Pu on each other's sites", "charge": 0}, "method": {"name": "r²SCAN supercell, relaxed in a fixed cell", "program": "dft", "known_error": "It wasn't checked against measurement; in our tests larger cells changed it by up to 0.52 eV, and may change it by more where the two atoms aren't neighbours or leave their sites."}, "notes": ["Two nearby atoms of unlike elements, from among Ir and Pu, were exchanged in an antiferromagnetic supercell of 48 atoms that repeats every 10.7 Å, and all atoms were relaxed in the fixed cell.", "The values leave out spin–orbit coupling.", "The remaining notes are on the crystal's structure and ground state.", "A partly filled 5f shell has several states in r²SCAN, and a calculation can end in one that is up to 0.1 eV per atom above the lowest, with another gap and another ranking of the magnetic orders. In our tests, r²SCAN's volumes for metals with moments on plutonium ran from 6% too small to 10% too large.", "The ground state's moments on plutonium are the spins alone, without the orbital moments that spin–orbit coupling brings. The real moments on plutonium, and their order, may be quite different, and in many such metals they vanish.", "DFT can miss strong correlation in the 5f bands of plutonium, so the real states at the Fermi level may be quite different.", "r²SCAN can give a metal moments that are too large, or that the real one lacks, and can choose the wrong order."], "caution": "The crystal's structure or ground state is in some doubt; see the notes after the results.", "structure": {"origin_choice": 2, "cell": {"a": 7.562}, "sites": [["Pu", "8a", 0.125, 0.125, 0.125], ["Ir", "16d", 0.5, 0.5, 0.5]], "relaxed_in": "r²SCAN", "starting_structure": "a measured one from the Crystallography Open Database"}, "values": {"energy_to_exchange_two_nearby_atoms_eV": 3.43}, "ground_state": {"method": "r²SCAN", "program": "dft", "energy_above_hull_meV_per_atom": 0, "magnetic_order": "antiferromagnetic"}, "notes_on_the_results": {"notes": ["The cheapest pair is Ir–Pu (3.13 Å), whose exchange takes 3.43 eV.", "The mean distance to the atoms that were nearest to each site goes from 2.68 to 2.92 Å with Pu on Ir's site (6 Ir, which end at 2.69 to 3.14 Å) and from 3.17 to 3.16 Å with Ir on Pu's site (5 Pu and 11 Ir, which end at 2.76 to 3.91 Å). Those atoms are each site's nearest before the swap, and needn't be so afterwards. The only distance that shortens by 0.4 Å or more, to under 3.6 Å, is Ir–Pu, from 3.25 to 2.76 Å. One Pu atom moves by 0.9 Å.", "The exchanged atoms' moments: Pu +4.4 μB, against −4.7 on its own site. Each is counted in a sphere whose size follows the atom's shortest bond, so part of a change can come from that. It has a net moment of 10.39 μB.", "The swap is set against the supercell relaxed without it, which lies 0.11 eV under the undistorted crystal. A learned potential (PET-OMat) gave DFT its first guesses, and found no other low minimum by pushing the atoms around this pair, leaving aside any in which it goes back. Also relaxed: Ir–Pu (3.14 Å), 0.10 eV higher. That comparison is only on the relaxation's coarser k-points.", "The remaining notes are on the crystal's structure and ground state.", "In its magnetic order, a distortion strains the crystal by up to 0.6%, which is averaged out in the structure that is given."]}, "run_times": {"this_property": ["The learned potential PET-OMat, relaxations of a supercell with an antisite pair (48 atoms, 2 defect positions): 32 s on 16 vCPUs (Intel Xeon).", "r²SCAN relaxation in a fixed cell, 3 runs (48 atoms, 16 k-points, spin-polarised): from 34 min (6 steps) to 67 min (11 steps) on 16 vCPUs, summing to 2.4 h.", "r²SCAN relaxation in a fixed cell (48 atoms, 16 k-points, spin-polarised, 7 steps): 2.3 h on 32 vCPUs (Intel Xeon).", "r²SCAN single point, with its SCF unconverged, 5 runs (48 atoms, 16 k-points, spin-polarised): 9.8 to 13 min each on 16 vCPUs (AMD EPYC), summing to 58 min.", "r²SCAN single point, with its SCF unconverged, 4 runs (48 atoms, 6×6×6 k-mesh, spin-polarised): 81 min to 3.2 h each on 32 vCPUs, summing to 7.9 h.", "r²SCAN single point, 8 runs (48 atoms, spin-polarised): from 17 min (16 k-points) to 3.1 h (6×6×6 k-mesh) on 32 vCPUs, summing to 8.0 h.", "r²SCAN single point (12 atoms, 64 k-points, spin-polarised): 22 s on 4 vCPUs (AMD EPYC).", "r²SCAN single point (12 atoms, 864 k-points, spin-polarised): 42 s on 16 vCPUs (AMD EPYC).", "r²SCAN single point, out of memory, 3 runs (48 atoms, 6×6×6 k-mesh, spin-polarised): 2 to 5 s each on 32 vCPUs, summing to 10 s.", "r²SCAN relaxation in a fixed cell, with its SCF unconverged (48 atoms, 16 k-points, spin-polarised): 8.8 min on 16 vCPUs (AMD EPYC).", "Together these used 640 vCPU-hours.", "Its runs, timed or not, include those on the perfect crystal."]}}